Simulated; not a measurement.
{"material": "amorphous SiO₂/largely crystalline HfO₂ with an oxide layer of 75% Sr and 25% V", "family": "dipole layers between amorphous silica and largely crystalline hafnia", "design": {"dopant": "V", "codopant": "Sr", "share": 75}, "added_cations_1e14_per_cm2": {"Sr": 5.44, "V": 1.81}, "method": "Learned potentials made this structure. NEP89 quenched the two films, and PET-MAD relaxed them, and then, with every mass set to 25 u, melted the middle of the stack at 5000 K, held it at 3200 K for 4.5 ps, cooled it to 1400 K in 9 ps and then to 100 K, and relaxed it. r²SCAN at 500 eV (PAW, Γ point, dipole correction) then relaxed it for up to 12 steps, towards 0.12 eV/Å. Atoms tagged 0 stayed where the potentials put them, and those tagged 2 moved as one body. The undoped stacks' and crystalline oxides' values were calculated beforehand in the DFT code, with the same PAW files. A threshold shift is the vacuum step of a blank, which is the same stack with a layer of HfO₂, less this stack's.", "check_against_measurements": "This method missed its check: for six elements, differences between mean shifts were 0.32 V off, where 0.25 was allowed and predicting no change gives 0.44. That supports a large change's direction, and not its size. The other quantities are unchecked. Measured with Sr alone, in other stacks: the most negative of five caps of unknown dose (Kirsch et al., Applied Physics Letters, 2008), whose shifts were 0.25 to 0.6 V in size (Sivasubramani et al., VLSI Symposium 2007). No measured shift was compared for V.", "limits": "There is no silicon channel, gate metal or fixed charge, and the layer was put at the interface by hand. The potentials have no explicit long-range electrostatics. PET-MAD's energies favour large dipoles more than r²SCAN's do, so it probably exaggerates differences between layers. The slab's free faces can set its gap. The melt's height is fixed by an assumed volume for each oxide, which the added thickness mostly repeats.", "note": "This is one small glass. Its step scatters from glass to glass by 0.6 to 1.2 V, depending on the layer, so only the mean of many is a prediction. A state's shares are as the DFT code divides it among the atoms, and another division would give other shares.", "zero_of_the_shifts": "The blank only adds HfO₂ to HfO₂, which should shift nothing, yet its vacuum step lies 0.26 ± 0.05 V from that of the stack with no layer, for an unknown cause. So the zero of these shifts is unsure by about that much, and those from the blank were mostly more negative than the measured ones.", "threshold_shift_of_all_cells_V": {"mean": -0.966, "standard_error": 0.083, "cells": 128, "mean_from_the_stack_with_no_layer": -0.702}, "r2SCAN": {"vacuum_step_hafnia_less_silica_eV": -2.161, "slab_gap_eV": 1.751, "highest_filled_state_shares": {"O": 0.94, "Si": 0.06, "Hf": 0.0, "V": 0.0, "Sr": 0.0}, "lowest_empty_state_shares": {"O": 0.27, "Si": 0.01, "Hf": 0.01, "V": 0.71, "Sr": 0.01}, "threshold_shift_V": 1.365, "largest_force_left_eV_per_angstrom": 0.091, "dopants": {"Sr": {"effective_coordination_number": 5.74, "oxygen_bond_angstrom": 2.573, "share_of_its_oxygens_on_Si": 0.34, "share_of_its_oxygens_on_Hf": 0.69}, "V": {"effective_coordination_number": 3.8, "oxygen_bond_angstrom": 1.702, "share_of_its_oxygens_on_Si": 0.29, "share_of_its_oxygens_on_Hf": 0.14}}, "Si_O_Si_bridges": 43, "oxygens_on_one_Si": 11, "O_O_bonds": 0}, "structure_from_the_learned_potentials": {"cell_angstrom": [10.5, 10.5, 29.0], "elements": "O Si O O Si O O O Si O O O Si Si O O Si O O Si Si Si O O O O O O O Si Si O O Si O Si Si O Si O O O O O O O Si O O Si O Si O Si O Si O O O Si O O O Si O O Si Si O O O O O O Hf O O Hf O Hf O Hf O O Hf O O O O O O Hf O O Hf Hf O O Hf O Hf O O O O O O Hf Hf Hf O Hf O Hf Hf O Hf O O O O Hf O O O Hf Hf O O Hf O O O Hf O O Hf O O O Hf O O O O O O O V O Sr Sr O Sr Sr Sr Sr V O O O O O", "tags": "1110100111100111100000000110110111001101000010001111101001101001000010112221222212112121221121211111221121111122211211221122122112221211122212211111111111111111111", "positions_angstrom": [[5.046, 9.325, 11.858], [3.68, 3.866, 15.539], [6.009, 6.195, 9.075], [5.727, 4.44, 7.246], [6.655, 9.236, 12.026], [9.86, 3.636, 5.847], [4.069, 10.345, 7.585], [6.967, 7.853, 12.894], [2.962, 2.729, 13.057], [6.925, 3.836, 9.597], [9.043, 7.412, 19.377], [3.89, 1.062, 5.243], [5.192, 7.603, 6.031], [0.239, 8.517, 14.252], [1.275, 4.342, 9.624], [3.257, 5.748, 9.048], [1.637, 5.856, 9.17], [2.062, 2.992, 5.595], [9.553, 6.292, 6.005], [6.739, 4.906, 8.404], [4.602, 10.347, 6.04], [10.162, 10.208, 6.473], [0.714, 2.523, 7.783], [4.682, 3.587, 5.159], [3.867, 2.398, 7.501], [6.993, 10.42, 13.138], [1.66, 9.287, 14.765], [0.279, 1.008, 5.675], [8.722, 1.963, 9.032], [8.675, 8.839, 9.376], [3.622, 2.554, 5.882], [2.3, 9.197, 11.082], [3.195, 2.202, 9.617], [0.876, 8.385, 11.04], [6.201, 0.14, 6.208], [4.479, 6.776, 8.874], [3.906, 9.315, 10.664], [0.638, 1.821, 10.182], [4.22, 1.172, 8.527], [0.448, 8.235, 12.622], [7.399, 4.626, 5.271], [4.439, 8.884, 5.333], [8.222, 4.952, 7.718], [5.248, 6.187, 5.236], [5.929, 1.542, 8.758], [1.017, 6.368, 7.712], [5.783, 4.693, 5.654], [9.318, 7.638, 8.34], [1.156, 6.931, 10.328], [1.921, 2.918, 10.181], [2.134, 3.55, 16.044], [1.505, 2.125, 15.546], [4.264, 1.796, 13.048], [8.778, 4.847, 6.171], [7.621, 8.997, 10.703], [7.301, 9.563, 6.71], [8.658, 9.953, 5.932], [2.234, 3.266, 11.749], [4.183, 0.132, 9.882], [10.303, 7.266, 7.096], [9.528, 9.541, 14.598], [10.142, 0.188, 8.027], [4.367, 7.405, 7.401], [7.16, 2.204, 9.521], [7.586, 9.566, 8.313], [0.325, 8.695, 6.442], [10.347, 1.604, 8.794], [0.586, 2.57, 6.167], [8.955, 3.622, 12.225], [6.732, 8.081, 6.308], [10.096, 9.106, 10.259], [4.261, 7.916, 9.952], [8.743, 9.308, 21.827], [5.244, 6.585, 22.026], [1.744, 8.059, 23.412], [2.106, 9.985, 17.945], [3.486, 1.663, 23.836], [10.49, 0.223, 22.306], [5.237, 4.056, 21.83], [10.49, 5.472, 22.313], [7.052, 1.051, 15.957], [5.246, 8.058, 23.417], [7.028, 5.251, 20.227], [8.585, 5.538, 17.653], [6.992, 0.221, 22.313], [3.681, 5.255, 20.136], [6.99, 1.661, 23.841], [4.523, 6.73, 13.318], [10.494, 9.354, 23.779], [1.742, 6.584, 22.024], [6.833, 8.106, 20.173], [3.012, 1.243, 18.508], [1.74, 1.335, 22.02], [6.449, 4.939, 12.304], [8.738, 2.808, 23.417], [1.737, 9.037, 19.692], [3.342, 0.056, 20.172], [7.778, 9.251, 17.735], [6.912, 0.825, 17.927], [5.588, 5.267, 18.152], [1.738, 2.807, 23.413], [6.997, 9.354, 23.789], [6.721, 2.754, 18.645], [4.91, 0.134, 18.101], [3.493, 6.915, 23.836], [5.508, 7.746, 18.067], [3.829, 2.972, 19.068], [5.458, 3.996, 19.684], [3.125, 9.62, 16.037], [7.166, 6.678, 18.799], [10.49, 1.66, 23.837], [3.492, 5.472, 22.311], [8.743, 6.585, 22.025], [5.681, 1.175, 14.337], [2.006, 4.135, 19.634], [8.74, 1.338, 22.024], [3.84, 6.474, 17.962], [0.185, 7.15, 15.065], [3.496, 9.357, 23.787], [10.495, 6.912, 23.84], [1.346, 2.344, 19.006], [8.544, 9.42, 19.693], [5.249, 9.306, 21.831], [5.242, 1.334, 22.027], [8.804, 0.859, 18.607], [8.745, 8.058, 23.414], [6.991, 5.47, 22.314], [0.122, 5.052, 20.02], [3.452, 7.924, 19.554], [3.491, 0.221, 22.31], [6.981, 4.103, 23.791], [1.748, 9.306, 21.826], [0.72, 7.997, 18.354], [5.238, 2.809, 23.415], [6.82, 0.095, 20.111], [10.494, 10.086, 20.17], [5.166, 9.14, 19.624], [8.732, 4.058, 21.833], [6.995, 6.911, 23.841], [1.738, 4.056, 21.83], [10.354, 6.248, 18.382], [10.483, 4.103, 23.787], [3.487, 4.106, 23.788], [1.876, 5.486, 18.147], [7.118, 2.707, 13.791], [3.366, 4.089, 13.919], [4.82, 10.023, 15.096], [1.76, 1.986, 13.927], [7.362, 3.401, 12.218], [2.567, 1.157, 16.352], [7.176, 8.748, 15.353], [2.414, 6.427, 14.542], [4.001, 5.285, 16.176], [9.359, 1.27, 13.576], [6.902, 4.109, 16.268], [10.238, 10.226, 16.986], [9.076, 2.99, 19.654], [6.104, 6.361, 13.32], [7.12, 1.971, 11.169], [6.626, 6.154, 14.905], [10.466, 1.823, 15.772], [4.844, 2.755, 15.662], [3.249, 7.74, 16.538]]}, "structure_after_r2SCAN": {"cell_angstrom": [10.5, 10.5, 29.0], "elements": "O Si O O Si O O O Si O O O Si Si O O Si O O Si Si Si O O O O O O O Si Si O O Si O Si Si O Si O O O O O O O Si O O Si O Si O Si O Si O O O Si O O O Si O O Si Si O O O O O O Hf O O Hf O Hf O Hf O O Hf O O O O O O Hf O O Hf Hf O O Hf O Hf O O O O O O Hf Hf Hf O Hf O Hf Hf O Hf O O O O Hf O O O Hf Hf O O Hf O O O Hf O O Hf O O O Hf O O O O O O O V O Sr Sr O Sr Sr Sr Sr V O O O O O", "tags": "1110100111100111100000000110110111001101000010001111101001101001000010112221222212112121221121211111221121111122211211221122122112221211122212211111111111111111111", "positions_angstrom": [[5.069, 9.162, 11.859], [3.79, 3.32, 15.415], [6.007, 6.19, 9.09], [5.727, 4.44, 7.246], [6.67, 8.92, 11.94], [9.86, 3.636, 5.847], [4.069, 10.345, 7.585], [6.924, 7.499, 12.76], [3.072, 2.32, 12.896], [6.922, 3.804, 9.572], [9.164, 6.79, 19.121], [3.89, 1.062, 5.243], [5.192, 7.603, 6.031], [0.291, 8.094, 14.104], [1.319, 4.319, 9.653], [3.284, 5.706, 9.007], [1.671, 5.826, 9.133], [2.062, 2.992, 5.595], [9.553, 6.292, 6.005], [6.739, 4.906, 8.404], [4.602, 10.347, 6.04], [10.162, 10.208, 6.473], [0.714, 2.523, 7.783], [4.682, 3.587, 5.159], [3.867, 2.398, 7.501], [7.153, 10.059, 13.028], [1.729, 8.77, 14.66], [0.279, 1.008, 5.675], [8.727, 1.988, 8.949], [8.678, 8.799, 9.338], [3.622, 2.554, 5.882], [2.298, 9.237, 11.03], [3.087, 2.029, 9.555], [0.898, 8.378, 10.934], [6.201, 0.14, 6.208], [4.479, 6.776, 8.874], [3.927, 9.305, 10.655], [0.58, 1.813, 10.206], [4.22, 1.172, 8.527], [0.416, 8.132, 12.468], [7.399, 4.626, 5.271], [4.439, 8.884, 5.333], [8.222, 4.952, 7.718], [5.248, 6.187, 5.236], [5.922, 1.556, 8.694], [1.017, 6.368, 7.712], [5.783, 4.693, 5.654], [9.318, 7.638, 8.34], [1.207, 6.933, 10.25], [1.897, 2.852, 10.157], [2.244, 3.0, 15.898], [1.615, 1.595, 15.353], [4.365, 1.373, 12.848], [8.778, 4.847, 6.171], [7.623, 8.728, 10.628], [7.301, 9.563, 6.71], [8.658, 9.953, 5.932], [2.318, 3.081, 11.714], [4.334, 0.106, 9.904], [10.303, 7.266, 7.096], [9.609, 9.101, 14.58], [10.142, 0.188, 8.027], [4.367, 7.405, 7.401], [7.17, 2.189, 9.44], [7.586, 9.566, 8.313], [0.325, 8.695, 6.442], [10.347, 1.604, 8.794], [0.586, 2.57, 6.167], [9.058, 3.318, 12.288], [6.732, 8.081, 6.308], [10.097, 9.133, 10.215], [4.198, 7.891, 9.947], [8.867, 8.608, 21.605], [5.367, 5.885, 21.804], [1.868, 7.359, 23.19], [2.251, 9.356, 17.743], [3.609, 0.964, 23.614], [10.614, -0.477, 22.084], [5.36, 3.356, 21.607], [10.614, 4.772, 22.091], [7.125, 0.494, 15.793], [5.37, 7.358, 23.194], [7.161, 4.586, 20.006], [8.716, 4.862, 17.45], [7.115, -0.479, 22.091], [3.791, 4.588, 19.94], [7.113, 0.961, 23.619], [4.51, 6.313, 13.203], [10.617, 8.654, 23.557], [1.865, 5.885, 21.802], [6.964, 7.45, 19.964], [3.143, 0.622, 18.312], [1.864, 0.635, 21.798], [6.505, 4.571, 12.272], [8.861, 2.108, 23.195], [1.872, 8.391, 19.469], [3.476, -0.583, 19.96], [7.883, 8.669, 17.548], [7.01, 0.22, 17.741], [5.708, 4.665, 17.956], [1.862, 2.107, 23.191], [7.12, 8.655, 23.567], [6.817, 2.14, 18.44], [5.023, -0.499, 17.879], [3.617, 6.215, 23.614], [5.638, 7.138, 17.856], [3.941, 2.383, 18.758], [5.563, 3.378, 19.457], [3.252, 9.045, 15.854], [7.289, 6.04, 18.588], [10.614, 0.96, 23.615], [3.615, 4.772, 22.089], [8.866, 5.885, 21.803], [5.74, 0.695, 14.168], [2.13, 3.492, 19.401], [8.864, 0.638, 21.802], [3.961, 5.894, 17.753], [0.204, 6.631, 14.722], [3.619, 8.657, 23.565], [10.618, 6.212, 23.618], [1.466, 1.687, 18.817], [8.67, 8.788, 19.474], [5.372, 8.606, 21.609], [5.365, 0.634, 21.805], [8.904, 0.263, 18.439], [8.868, 7.359, 23.192], [7.114, 4.77, 22.092], [0.247, 4.416, 19.813], [3.586, 7.284, 19.369], [3.614, -0.479, 22.088], [7.105, 3.403, 23.568], [1.871, 8.606, 21.604], [0.888, 7.327, 18.158], [5.361, 2.109, 23.193], [6.924, -0.563, 19.904], [10.623, 9.423, 19.939], [5.299, 8.497, 19.41], [8.856, 3.358, 21.61], [7.119, 6.211, 23.619], [1.862, 3.356, 21.608], [10.476, 5.603, 18.179], [10.607, 3.403, 23.564], [3.61, 3.406, 23.565], [1.993, 4.857, 17.937], [7.199, 2.281, 13.758], [3.525, 3.609, 13.819], [4.911, 9.528, 14.889], [1.883, 1.517, 13.734], [7.467, 3.079, 12.241], [2.627, 0.58, 16.168], [7.315, 8.304, 15.198], [2.433, 5.844, 14.386], [4.119, 4.738, 16.027], [9.458, 0.77, 13.387], [7.031, 3.569, 16.035], [10.411, 9.769, 16.844], [9.162, 2.418, 19.399], [6.105, 5.996, 13.238], [7.191, 1.797, 11.062], [6.649, 5.784, 14.815], [10.568, 1.333, 15.571], [4.934, 2.194, 15.539], [3.358, 7.163, 16.336]]}, "run_times": ["melt and quench of 2 cells with the learned potential PET-MAD, 64 runs (163 atoms): 2,560 to 5,248 s each on 4 vCPUs (AMD EPYC, Intel Xeon).", "r²SCAN relaxation, 128 runs (163 atoms): 107 to 1,574 s each on 16 vCPUs (AMD EPYC, Intel Xeon).", "HSE06 single point, 4 runs (163 atoms): 439 to 1,027 s each on 16 vCPUs (AMD EPYC, Intel Xeon)."]}